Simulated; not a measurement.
{"formula": "In2TiF6", "space_group": "P-3m1", "property": "band gap under pressure", "method": {"name": "r²SCAN+U (U = 1.4 eV on Ti), from cells of slightly less and more volume with the shape and atoms relaxed, at 0 K", "program": "dft", "known_error": "In our tests of r²SCAN on nine mostly stiff crystals without moments, the gap's dE/d ln V was on average 1.0 eV from the measured one and its dE/dP 7 meV per GPa, though a soft crystal's error per GPa can be many times that."}, "notes": ["The remaining notes are on the crystal's structure and ground state.", "In our tests on five chlorides and bromides, the gap in r²SCAN with a U was up to 1.5 eV too narrow. We have tested no fluoride, whose gap may be several eV too narrow."], "caution": "Some of these results are doubtful; see the notes after them.", "values": {"gap_slope_with_pressure_meV_per_GPa": null, "gap_slope_with_log_volume_eV": null, "least_direct_gap_slope_with_log_volume_eV": null, "hydrostatic_bulk_modulus_GPa": null}, "structure": {"cell": {"a": 5.934, "c": 4.759}, "sites": [["In", "2d", "1/3", "2/3", 0.3719], ["Ti", "1a", 0, 0, 0], ["F", "6i", 0.151, 0.849, 0.7764]], "relaxed_in": "r²SCAN+U (U = 1.4 eV on Ti)", "starting_structure": "a calculated one, made by putting other elements into a structure from the Materials Project or the Crystallography Open Database and relaxing it with the learned potential PET-OMat"}, "ground_state": {"method": "r²SCAN+U", "program": "dft", "energy_above_hull_meV_per_atom": 41, "band_gap_eV": 2.84, "magnetic_order": "none"}, "notes_on_the_results": {"notes": ["Under pressure the structure rearranges, with atoms moving by up to 0.13 Å, so the numbers that follow may be far off, and don't count as results. With 2% less and more volume (steps of 0.02 in ln V), and the shape and atoms relaxed, the pressure changes by +0.58 and −0.28 GPa, which is a bulk modulus of 21.4 GPa. Each 1% of volume changes a by 0.31% and c by 0.38%. The r²SCAN+U gap changes by −89 meV when squeezed and by −109 meV when stretched. Those make no single slope. The squeezed side alone gives a dE/d ln V of 4.45 eV and the stretched side −5.43, and neither counts as a result. The least direct gap changes by −30 meV when squeezed and by −134 meV when stretched. Those make no single slope. The squeezed side alone gives a dE/d ln V of 1.50 eV and the stretched side −6.71, and neither counts as a result.", "In this method a strain lowers the structure's energy, so it is mechanically unstable, and these results are for it with its symmetry kept.", "The remaining notes are on the crystal's structure and ground state.", "Another structure of this formula, one from Alexandria in space group C2/m, lies 24 meV per atom below the crystal."]}, "run_times": {"this_property": ["r²SCAN+U relaxation in a fixed cell, 7 runs (9 atoms, 384 k-points): from 6 s (1 step) to 15 s (5 steps) on 16 vCPUs (AMD EPYC), summing to 81 s.", "r²SCAN+U single point with band energies, 3 runs (9 atoms, 384 k-points, bands at 50 k-points): 11 to 17 s each on 4 vCPUs (AMD EPYC), summing to 39 s.", "Together these used 24 vCPU-minutes."]}}